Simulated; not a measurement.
{"series": "Permittivity and gap: anatase TiO₂ with 1 La for Ti in 8 formula units, made neutral, in the lowest arrangement found, stress-free", "what_changes": "what makes it neutral", "about": "These values are gathered from the members' own records, and the series may have further members that aren't given here. A pair of members is compared in the methods that have both. The methods disagree on it if two put it in opposite orders, each by more than any stated margin, and it's otherwise too close to tell if one is within that margin. Signs are counted likewise. A percentage is null where the mean size is within the margin. Agreement between methods doesn't show that they're right.", "quantities": [{"quantity": "1000 over the mean static permittivity", "methods_and_checks": ["DFT in VASP at 0 K, in small ordered cells, from structures that the learned potential PET-MAD proposed. Each functional has its own relaxations. A ferroelectric cell's permittivity is that of one frozen domain. So a dopant or strain that makes it more polar can lower it here, and yet raise it at room temperature, by bringing the Curie point nearer. No such permittivity has a check against measurements. Of the checks against measurements that bear on such cells, r²SCAN+rVV10 passed 1 and missed 3, as the members' records say. It missed the check of changes with doping and alloying. A doped cell is one arrangement in one shape of cell, either of which can decide the sign of a change."], "members": [{"member": "1 Cl for O", "note": "By formal charges, its ions' shifts give a polarisation in µC/cm² of 24.5 in r²SCAN+rVV10, 24 in PBEsol and 26.7 in the LDA. Its own record lists a doubt.", "r²SCAN+rVV10": 38.0, "PBEsol": 36.7, "LDA": 34.3}, {"member": "1 F for O", "note": "By formal charges, its ions' shifts give a polarisation in µC/cm² of 7.1 in r²SCAN+rVV10, 6.9 in PBEsol and 7.7 in the LDA. Its own record lists a doubt.", "r²SCAN+rVV10": 12.6, "PBEsol": 14.0, "LDA": 21.7}, {"member": "1 P for Ti", "note": "By formal charges, its ions' shifts give a polarisation in µC/cm² of 62.8 in r²SCAN+rVV10, 66.2 in PBEsol and 63.2 in the LDA. The anatase cell ends in another form in PBEsol than in the LDA, so their values are for different structures, in which some distances differ by about 0.5 Å or more, even at one volume. Its own record lists a doubt.", "r²SCAN+rVV10": 35.7, "PBEsol": 42.5, "LDA": 39.0}, {"member": "1 Sb for Ti", "note": "By formal charges, its ions' shifts give a polarisation in µC/cm² of 11.7 in r²SCAN+rVV10, 11.5 in PBEsol and 11.5 in the LDA. Its own record lists a doubt.", "r²SCAN+rVV10": 22.7, "PBEsol": 25.0, "LDA": 25.2}, {"member": "1 Ta for Ti", "note": "By formal charges, its ions' shifts give a polarisation in µC/cm² of 6.4 in r²SCAN+rVV10, 6 in PBEsol and 7.7 in the LDA. Its own record lists a doubt.", "r²SCAN+rVV10": 24.0, "PBEsol": 23.8, "LDA": 21.2}, {"member": "1 V for Ti", "note": "As the cell repeats, its added La and V atoms form endless sheets of sites under 4 Å apart. By formal charges, its ions' shifts give a polarisation in µC/cm² of 9.4 in r²SCAN+rVV10, 8.3 in PBEsol and 8.3 in the LDA. Its own record lists a doubt.", "r²SCAN+rVV10": 17.4, "PBEsol": 7.9, "LDA": 22.9}, {"member": "1 interstitial H", "note": "By formal charges, its ions' shifts give a polarisation in µC/cm² of 6.8 in r²SCAN+rVV10, 6.8 in PBEsol and 7.5 in the LDA. Its own record lists a doubt.", "r²SCAN+rVV10": 26.5, "PBEsol": 22.5, "LDA": 31.8}, {"member": "1 interstitial Li", "note": "By formal charges, its ions' shifts give a polarisation in µC/cm² of 12.2 in r²SCAN+rVV10, 12.2 in PBEsol and 12.6 in the LDA. Its own record lists a doubt.", "r²SCAN+rVV10": 28.7, "PBEsol": 26.7, "LDA": 26.8}], "agreement": {"margin": 0.5, "all methods": {"on_each_member's_sign": {"agree": 8, "disagree": 0}, "on_each_pair's_order": {"agree": 20, "disagree": 7, "too_close_to_tell": 1}}, "PBEsol against r²SCAN+rVV10": {"on_each_member's_sign": {"agree": 8, "disagree": 0}, "on_each_pair's_order": {"agree": 23, "disagree": 5}, "mean_difference": -0.812, "mean_absolute_difference_as_percent_of_the_mean_size": 13.4, "mean_absolute_difference_in_changes_between_members_as_percent_of_their_mean_size": 54.1}, "LDA against r²SCAN+rVV10": {"on_each_member's_sign": {"agree": 8, "disagree": 0}, "on_each_pair's_order": {"agree": 23, "disagree": 4, "too_close_to_tell": 1}, "mean_difference": 2.16, "mean_absolute_difference_as_percent_of_the_mean_size": 16.6, "mean_absolute_difference_in_changes_between_members_as_percent_of_their_mean_size": 53.0}}}, {"quantity": "the permittivity between fields of ±1 MV/cm along the most polarisable axis", "methods_and_checks": ["DFT in VASP at 0 K, in small ordered cells, from structures that the learned potential PET-MAD proposed. Each functional has its own relaxations. Of the checks against measurements that bear on such cells, r²SCAN+rVV10 passed none and missed 1, as the members' records say. A doped cell is one arrangement in one shape of cell, either of which can decide the sign of a change."], "members": [{"member": "1 Cl for O", "note": "Its own record lists a doubt.", "r²SCAN+rVV10": 33.8, "PBEsol": 35.1, "LDA": 37.2}, {"member": "1 F for O", "note": "The field switches it in PBEsol. Its own record lists a doubt.", "r²SCAN+rVV10": 103.0, "PBEsol": 117.0, "LDA": 74.0}, {"member": "1 P for Ti", "note": "The anatase cell ends in another form in PBEsol than in the LDA, so their values are for different structures, in which some distances differ by about 0.5 Å or more, even at one volume. Its own record lists a doubt.", "r²SCAN+rVV10": 37.8, "PBEsol": 27.2, "LDA": 31.2}, {"member": "1 Sb for Ti", "note": "The field switches it in PBEsol. Its own record lists a doubt.", "r²SCAN+rVV10": 67.5, "PBEsol": 74.9, "LDA": 55.3}, {"member": "1 Ta for Ti", "note": "Its own record lists a doubt.", "r²SCAN+rVV10": 44.8, "PBEsol": 50.8, "LDA": 40.8}, {"member": "1 V for Ti", "note": "As the cell repeats, its added La and V atoms form endless sheets of sites under 4 Å apart. Its own record lists a doubt.", "r²SCAN+rVV10": 69.7, "PBEsol": 79.1, "LDA": 58.2}, {"member": "1 interstitial H", "note": "Its own record lists a doubt.", "r²SCAN+rVV10": 50.4, "PBEsol": 58.9, "LDA": 37.7}, {"member": "1 interstitial Li", "note": "Its own record lists a doubt.", "r²SCAN+rVV10": 49.7, "PBEsol": 55.4, "LDA": 54.1}], "agreement": {"margin": 2.2, "all methods": {"on_each_member's_sign": {"agree": 8, "disagree": 0}, "on_each_pair's_order": {"agree": 22, "disagree": 3, "too_close_to_tell": 3}}, "PBEsol against r²SCAN+rVV10": {"on_each_member's_sign": {"agree": 8, "disagree": 0}, "on_each_pair's_order": {"agree": 25, "disagree": 1, "too_close_to_tell": 2}, "mean_difference": 5.21, "mean_absolute_difference_as_percent_of_the_mean_size": 13.8, "mean_absolute_difference_in_changes_between_members_as_percent_of_their_mean_size": 31.2}, "LDA against r²SCAN+rVV10": {"on_each_member's_sign": {"agree": 8, "disagree": 0}, "on_each_pair's_order": {"agree": 22, "disagree": 2, "too_close_to_tell": 4}, "mean_difference": -8.52, "mean_absolute_difference_as_percent_of_the_mean_size": 18.3, "mean_absolute_difference_in_changes_between_members_as_percent_of_their_mean_size": 48.2}}}, {"quantity": "the gap, in eV", "methods_and_checks": ["DFT in VASP at 0 K, in small ordered cells, from structures that the learned potential PET-MAD proposed. Each functional has its own relaxations, but for the hybrids and any G₀W₀, which are on the r²SCAN+rVV10 structures. Of the checks against measurements that bear on such cells, HSE06 passed 1 and missed none, as the members' records say. A doped cell is one arrangement in one shape of cell, either of which can decide the sign of a change."], "members": [{"member": "1 Cl for O", "note": "Its own record lists a doubt.", "r²SCAN+rVV10": 2.8, "PBEsol": 2.41, "LDA": 2.28, "HSE06": 3.94, "dielectric-dependent hybrid": 4.01}, {"member": "1 F for O", "note": "Its own record lists a doubt.", "r²SCAN+rVV10": 2.6, "PBEsol": 2.17, "LDA": 2.17, "HSE06": 3.74, "dielectric-dependent hybrid": 3.74}, {"member": "1 P for Ti", "note": "The anatase cell ends in another form in PBEsol than in the LDA, so their values are for different structures, in which some distances differ by about 0.5 Å or more, even at one volume. Its own record lists a doubt.", "r²SCAN+rVV10": 2.72, "PBEsol": 2.56, "LDA": 2.3, "HSE06": 3.87, "dielectric-dependent hybrid": 4.16}, {"member": "1 Sb for Ti", "note": "Its own record lists a doubt.", "r²SCAN+rVV10": 2.52, "PBEsol": 2.17, "LDA": 2.08, "HSE06": 3.65, "dielectric-dependent hybrid": 3.78}, {"member": "1 Ta for Ti", "note": "Its own record lists a doubt.", "r²SCAN+rVV10": 2.62, "PBEsol": 2.14, "LDA": 2.24, "HSE06": 3.76, "dielectric-dependent hybrid": 3.77}, {"member": "1 V for Ti", "note": "As the cell repeats, its added La and V atoms form endless sheets of sites under 4 Å apart. Its own record lists a doubt.", "r²SCAN+rVV10": 2.26, "PBEsol": 1.98, "LDA": 1.86, "HSE06": 3.47, "dielectric-dependent hybrid": 3.48}, {"member": "1 interstitial H", "note": "Its own record lists a doubt.", "r²SCAN+rVV10": 2.85, "PBEsol": 2.39, "LDA": 2.46, "HSE06": 4.03, "dielectric-dependent hybrid": 4.0}, {"member": "1 interstitial Li", "note": "Its own record lists a doubt.", "r²SCAN+rVV10": 2.19, "PBEsol": 1.83, "LDA": 1.72, "HSE06": 3.33, "dielectric-dependent hybrid": 3.39}], "agreement": {"margin": 0.02, "all methods": {"on_each_member's_sign": {"agree": 8, "disagree": 0}, "on_each_pair's_order": {"agree": 22, "disagree": 5, "too_close_to_tell": 1}}, "PBEsol against r²SCAN+rVV10": {"on_each_member's_sign": {"agree": 8, "disagree": 0}, "on_each_pair's_order": {"agree": 22, "disagree": 3, "too_close_to_tell": 3}, "mean_difference": -0.364, "mean_absolute_difference_as_percent_of_the_mean_size": 14.2, "mean_absolute_difference_in_changes_between_members_as_percent_of_their_mean_size": 42.9}, "LDA against r²SCAN+rVV10": {"on_each_member's_sign": {"agree": 8, "disagree": 0}, "on_each_pair's_order": {"agree": 26, "disagree": 0, "too_close_to_tell": 2}, "mean_difference": -0.431, "mean_absolute_difference_as_percent_of_the_mean_size": 16.8, "mean_absolute_difference_in_changes_between_members_as_percent_of_their_mean_size": 19.0}, "HSE06 against r²SCAN+rVV10": {"on_each_member's_sign": {"agree": 8, "disagree": 0}, "on_each_pair's_order": {"agree": 27, "disagree": 0, "too_close_to_tell": 1}, "mean_difference": 1.15, "mean_absolute_difference_as_percent_of_the_mean_size": 44.9, "mean_absolute_difference_in_changes_between_members_as_percent_of_their_mean_size": 9.9}, "dielectric-dependent hybrid against r²SCAN+rVV10": {"on_each_member's_sign": {"agree": 8, "disagree": 0}, "on_each_pair's_order": {"agree": 22, "disagree": 3, "too_close_to_tell": 3}, "mean_difference": 1.22, "mean_absolute_difference_as_percent_of_the_mean_size": 47.5, "mean_absolute_difference_in_changes_between_members_as_percent_of_their_mean_size": 36.1}}}]}